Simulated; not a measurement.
{"formula": "EuMg2Bi2", "space_group": "P-3m1", "property": "band gap and magnetic moments under pressure", "method": {"name": "r²SCAN+rVV10, from cells of slightly less and more volume with the shape and atoms relaxed, at 0 K", "program": "dft", "known_error": "In our tests of r²SCAN on nine mostly stiff crystals without moments, the gap's dE/d ln V was on average 1.0 eV from the measured one and its dE/dP 7 meV per GPa, though a soft crystal's error per GPa can be many times that, and those tests say nothing of a magnet's slopes."}, "notes": ["The remaining notes are on the crystal's structure and ground state.", "r²SCAN can make the volume of a compound of divalent Eu 5% too small.", "r²SCAN puts europium's filled 4f states too high, so the real gap may be much wider than r²SCAN's.", "With spin–orbit coupling a gap in r²SCAN+rVV10 is usually too narrow, so it needn't be nearer the real one than the gap without.", "r²SCAN+rVV10 can choose the wrong magnetic order, or give one to a crystal that really has none."], "caution": "Some of these results are doubtful; see the notes after them.", "structure": {"cell": {"a": 4.773, "c": 7.8}, "sites": [["Eu", "1a", 0, 0, 0], ["Mg", "2d", "1/3", "2/3", 0.372], ["Bi", "2d", "1/3", "2/3", 0.7521]], "relaxed_in": "r²SCAN+rVV10", "starting_structure": "a measured one from the Crystallography Open Database"}, "values": {"gap_slope_with_pressure_meV_per_GPa": -50.6, "gap_slope_with_log_volume_eV": 1.99, "least_direct_gap_slope_with_log_volume_eV": 1.63, "log_moment_slope_with_log_volume": 0.02, "hydrostatic_bulk_modulus_GPa": 39.4}, "ground_state": {"method": "r²SCAN+rVV10", "program": "dft", "energy_above_hull_meV_per_atom": 0, "band_gap_eV": 0.23, "band_gap_with_spin_orbit_eV": 0.0, "magnetic_order": "antiferromagnetic"}, "notes_on_the_results": {"notes": ["With 1% less and more volume (steps of 0.01 in ln V), and the shape and atoms relaxed, in the same magnetic order, the pressure changes by +0.40 and −0.39 GPa, which is a bulk modulus of 39.4 GPa. Each 1% of volume changes a by 0.30% and c by 0.40%.", "The r²SCAN+rVV10 gap changes by −20 meV when squeezed and by +20 meV when stretched, so dE/d ln V is 1.99 eV and dE/dP is −50.6 meV per GPa.", "The least direct gap changes by −16 meV when squeezed and by +17 meV when stretched, so its dE/d ln V is 1.63 eV and its dE/dP is −41.4 meV per GPa.", "The integral of the spin density's size, which is 1.45 μB per atom, changes by −0.02% when squeezed and by +0.02% when stretched, so d ln m/d ln V is 0.02.", "Spin–orbit coupling closes the gap in r²SCAN+rVV10, so these values, which leave it out, may be far off."]}, "run_times": {"this_property": ["r²SCAN+rVV10 relaxation in a fixed cell, 5 runs (10 atoms, 144 k-points, spin-polarised): from 9 s (2 steps) to 13 s (3 steps) on 16 vCPUs (AMD EPYC), summing to 53 s.", "r²SCAN+rVV10 single point with band energies, 3 runs (10 atoms, 144 k-points, bands at 76 k-points, spin-polarised): 14 to 18 s each on 16 vCPUs (AMD EPYC), summing to 49 s.", "Together these used 27 vCPU-minutes."]}}